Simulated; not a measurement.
{"formula": "CaAl2GeO6", "space_group": "R-3", "property": "elastic stiffness", "method": {"name": "r²SCAN, from the stresses under strains of about 1% with the atoms relaxed, at 0 K", "program": "dft", "known_error": "In our tests of r²SCAN on semiconductors and insulators without moments, the bulk modulus was typically 6% from the measured one (167 crystals), and the shear modulus 4%, mostly too high (57)."}, "notes": ["The constants are the independent ones, in Voigt's notation, with x along a and y in the plane of a and b.", "The first three moduli are a polycrystal's, as Hill's means of Reuss's and Voigt's bounds, and they give the sound speeds and the Debye temperature. The hydrostatic bulk modulus is a single crystal's, in the limit of zero pressure. The minimum conductivity is Cahill's estimate of what vibrations alone would carry in the same solid fully disordered, at high temperature, and isn't the crystal's.", "An elastically stable crystal can still have unstable vibrations.", "The remaining notes are on the crystal's structure and ground state.", "The gap in r²SCAN is typically 20 to 30% too narrow, by our tests."], "caution": "Some of these results are doubtful; see the notes after them.", "structure": {"cell": {"a": 4.883, "c": 16.606}, "sites": [["Ca", "3a", 0, 0, 0], ["Al", "6c", 0, 0, 0.177], ["Ge", "3b", 0, 0, 0.5], ["O", "18f", 0.0049, 0.3449, 0.7737]], "relaxed_in": "r²SCAN", "starting_structure": "a calculated one from the Open Quantum Materials Database"}, "values": {"bulk_modulus_GPa": 135, "shear_modulus_GPa": 77.2, "young_modulus_GPa": 194, "poisson_ratio": 0.26, "elastically_stable": true, "elastic_constants_GPa": {"C11": 364, "C12": 98.8, "C13": 41.0, "C33": 197, "C44": 38.3, "C14": -0.6, "C15": 13.1}, "density_g_per_cm3": 3.82, "hydrostatic_bulk_modulus_GPa": 127, "bulk_modulus_bounds_GPa": [127, 143], "shear_modulus_bounds_GPa": [62.9, 91.5], "universal_anisotropy_index": 2.4, "bulk_over_shear_modulus": 1.75, "young_moduli_along_x_y_z_GPa": [325, 325, 190], "linear_compressibilities_along_x_y_z_per_TPa": [1.78, 1.78, 4.34], "longitudinal_sound_speed_km_per_s": 7.89, "transverse_sound_speed_km_per_s": 4.5, "mean_sound_speed_km_per_s": 5.0, "debye_temperature_K": 661, "minimum_lattice_thermal_conductivity_W_per_m_K": 1.9}, "ground_state": {"method": "r²SCAN", "program": "dft", "energy_above_hull_meV_per_atom": 75, "magnetic_order": "none"}, "notes_on_the_results": {"notes": ["The crystal is so anisotropic that its polycrystal's shear modulus, and what follows from that, is only a rough guide."]}, "run_times": {"this_property": ["r²SCAN relaxation in a fixed cell for the elastic constants, 5 runs (10 atoms, 196 k-points): from 7 s (3 steps) to 18 s (4 steps) on 16 vCPUs, summing to 59 s."]}}